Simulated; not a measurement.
{"formula": "Pd5PtGa2", "space_group": "Pbam", "property": "electric field gradients and quadrupole couplings", "method": {"name": "r²SCAN", "program": "our DFT code", "known_error": "These runs use's own PAW data, which differ from the ground state's."}, "notes": ["The gradients are for atoms at rest. Vzz is the tensor's principal value of largest size. A coupling is the size of eQVzz/h, for the isotope's tabulated quadrupole moment Q (Stone, IAEA, INDC(NDS)-0833, 2021). A site's number counts its element's sites in the structure's order.", "Spin–orbit coupling is left out, which can move the gradients at and beside Pt. In our tests it moved some heavy elements' by next to nothing, and Bi's in Bi₂Se₃ by over half.", "We haven't compared a gradient at Pt with measurement, so the known error doesn't cover it."], "caution": "Some of these results are doubtful; see the notes after them.", "structure": {"cell": {"a": 5.504, "b": 11.012, "c": 3.881}, "sites": [["Pd", "2a", 0, 0, 0], ["Pd", "4g", 0.0015, 0.2497, 0], ["Pd", "4h", 0.2485, 0.8736, 0.5], ["Pt", "2c", 0, 0.5, 0], ["Ga", "4h", 0.2488, 0.6237, 0.5]], "relaxed_in": "r²SCAN", "starting_structure": "a calculated one from the Alexandria database"}, "values": {"sites": {"Pd1": {"Vzz_1e21_V_per_m2": -4.84, "asymmetry": 0.3, "isotope": "105Pd", "quadrupole_coupling_size_MHz": 77.2, "highest_NQR_line_MHz": 22.8}, "Pd2": {"Vzz_1e21_V_per_m2": -4.37, "asymmetry": 0.07, "isotope": "105Pd", "quadrupole_coupling_size_MHz": 69.7, "highest_NQR_line_MHz": 20.9}, "Pd3": {"Vzz_1e21_V_per_m2": -4.5, "asymmetry": 0.26, "isotope": "105Pd", "quadrupole_coupling_size_MHz": 71.8, "highest_NQR_line_MHz": 21.3}, "Pt": {"Vzz_1e21_V_per_m2": -11.8, "asymmetry": 0.15, "Vzz_axis": "at 89° to its shortest bond (to Ga)"}, "Ga": {"Vzz_1e21_V_per_m2": 0.32, "asymmetry": 0.1, "isotope": "69Ga", "quadrupole_coupling_size_MHz": 1.32, "highest_NQR_line_MHz": 0.661}}}, "ground_state": {"method": "r²SCAN", "program": "our DFT code", "energy_above_hull_meV_per_atom": 55, "magnetic_order": "none"}, "notes_on_the_results": {"notes": ["By Löwdin's projections in our DFT code, Pt's d orbitals hold 9.02 electrons, and dxy + dx²−y² − (dxz + dyz)/2 − dz² is 0.00, with z along the axis of Vzz. These counts move charge from anions to cations, so they compare only between sites with like neighbours, and to about 0.03 electron. A positive imbalance makes Vzz more positive, but uneven p orbitals, which aren't counted, often outweigh it.", "The gradient at Pd1, Pd2, Pd3 and Pt is what is left of large parts that cancel. In our repeats of gradients over 0.3 × 10²¹ V/m² that passed our other checks, our DFT code's and VASP's sizes differed by over a quarter at 3 of 36 sites of Pd.", "At Pd1, Pd2, Pd3 and Ga, a coarser mesh of k-points may change the gradient by up to a quarter, or by 0.04 × 10²¹ V/m² where it is small."]}, "run_times": {"this_property": ["Our DFT code, r²SCAN single point with electric field gradients (16 atoms, 800 k-points): 1.8 min on 4 vCPUs (Intel Xeon).", "Our DFT code, r²SCAN single point with electric field gradients on a coarser k-mesh as a check (16 atoms, 378 k-points): 85 s on 4 vCPUs (Intel Xeon).", "Our DFT code, r²SCAN single point (16 atoms, 378 k-points): 24 s on 16 vCPUs (Intel Xeon).", "Together these used 19 vCPU-minutes."]}}